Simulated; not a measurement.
{"material": "β-Al₀.₇₅Ga₁.₂₅O₃/β-Al₁.₂₅In₀.₂₅Ga₀.₅O₃ on β-Al₀.₇₅Ga₁.₂₅O₃(001)", "family": "junctions of β-Ga₂O₃'s alloys", "design": {"substrate": "beta-Al0.75Ga1.25O3", "face": "001", "first": "beta-Al0.75Ga1.25O3", "second": "beta-Al1.25In0.25Ga0.5O3"}, "junction": "β-Al₀.₇₅Ga₁.₂₅O₃/β-Al₁.₂₅In₀.₂₅Ga₀.₅O₃ on β-Al₀.₇₅Ga₁.₂₅O₃(001)", "structure": "β-gallia", "substrate": "β-Al₀.₇₅Ga₁.₂₅O₃", "face": "(001)", "method": {"program": "dft", "version": "0.2.0 for most permittivities and relaxations of superlattices", "settings": "PAW at 520 eV. Each layer is relaxed in r²SCAN as a strained bulk crystal. Its band edges are those of a dielectric-dependent hybrid, which is PBE0 with its share of exact exchange set once to the inverse of the layer's electronic permittivity in r²SCAN. r²SCAN adds the shifts from a finer k-mesh and from spin–orbit coupling. The potentials at the atoms of an r²SCAN superlattice line up the two layers, whose middles are held while the interfaces relax, and the barriers are the mean of its two interfaces'."}, "check_against_measurements": {"summary": "The barrier for electrons was compared with 10 measured junctions of β-(Al,Ga)₂O₃ on β-Ga₂O₃ (Bhuiyan et al., 2020, 2021 and 2023; Wakabayashi et al., 2018), each a valence offset from photoemission plus measured gaps, with up to 52% Al, which was rounded to eighths. Its mean error was 0.07 eV in a value and 0.12 eV in a change between two junctions, but nine of the ten come from one laboratory and are uncertain by 0.15 to 0.2 eV, and four are on (100), which isn't offered here since its calculated value depends by up to 0.2 eV on where the alloy's cell is cut. The barrier for holes, on which the type of alignment rests, failed its check, and the face's effect, alloys with In or more Al, other substrates and the gaps are unchecked.", "properties": {"barrier for electrons": {"bar": "met", "least_change_taken_as_resolved": "0.2 eV"}}, "failed": {"barrier for holes": "an error in a change of 0.133 eV, against a bar of 0.06 and 0.125 for predicting no change"}}, "warnings": "An alloy is one small ordered cell, the interfaces are undoped, and the atoms don't vibrate. Whether a layer could be grown, or would relax its strain, separate or take another structure, is untested.", "definitions": "The barrier for electrons is the second layer's conduction edge less the first's, and that for holes is the first's valence edge less the second's. Of the four methods, the last is the result, and the only one that the check against measurements speaks of. The substrate only sets the lattice in the plane. Strain is positive under tension, against a lattice that in an alloy is interpolated linearly between calculated ones.", "barriers_from_the_first_layer_into_the_second_eV": {"r²SCAN": {"electrons": -0.015, "holes": 0.02}, "HSE06": {"electrons": -0.065, "holes": 0.034}, "dielectric-dependent hybrid": {"electrons": -0.026, "holes": 0.129}, "that hybrid with spin–orbit coupling": {"electrons": -0.025, "holes": 0.129}}, "calculated_alignment": "between straddling and staggered, as one barrier is under 0.1 eV", "layers": [{"material": "β-Al₀.₇₅Ga₁.₂₅O₃", "is_an_ordered_model_of_an_alloy": true, "strains_along_the_cell_vectors_in_the_plane_percent": [0.0, 0.0], "principal_strains_in_the_plane_percent": [-0.0, 0.0], "strain_along_the_growth_percent": -0.12, "mean_bonds_A": {"Al–O": 1.936, "Ga–O": 1.987, "Ga–O in tetrahedra": 1.843}, "electronic_permittivity_r2scan": 3.45, "share_of_exact_exchange": 0.29, "orbitals_of_the_edges_r2scan": {"valence": {"O 2p": 0.98, "Ga 4p": 0.008}, "conduction": {"O 2s": 0.309, "O 2p": 0.052, "Al 3s": 0.131, "Ga 4s": 0.496, "Ga 4p": 0.011}}, "gap_eV": {"r²SCAN": 3.657, "HSE06": 4.79, "dielectric-dependent hybrid": 5.936, "that hybrid with spin–orbit coupling": 5.937}, "structure_before_relaxing_A": {"symbols": ["O", "O", "O", "O", "O", "O", "O", "O", "O", "O", "O", "O", "Al", "Al", "Al", "Ga", "Ga", "Ga", "Ga", "Ga"], "cell": [[12.086, 0.0, 0.0], [0.0, 2.991, 0.0], [-1.378429, 0.0, 5.569971]], "positions": [[1.842563, 0.0, 0.612697], [7.885563, 1.4955, 0.612697], [5.6404, 0.0, 1.431483], [11.6834, 1.4955, 1.431483], [9.392749, 0.0, 2.434077], [3.349749, 1.4955, 2.434077], [1.314823, 0.0, 3.135894], [7.357823, 1.4955, 3.135894], [5.067172, 0.0, 4.138489], [-0.975828, 1.4955, 4.138489], [8.865009, 0.0, 4.957274], [2.822009, 1.4955, 4.957274], [7.543933, 0.0, 1.748971], [1.500933, 1.4955, 1.748971], [3.163638, 0.0, 3.821], [9.206638, 1.4955, 3.821], [10.715682, 0.0, 1.141844], [4.672682, 1.4955, 1.141844], [-0.008111, 0.0, 4.428127], [6.034889, 1.4955, 4.428127]]}, "structure_after_relaxing_A": {"symbols": ["O", "O", "O", "O", "O", "O", "O", "O", "O", "O", "O", "O", "Al", "Al", "Al", "Ga", "Ga", "Ga", "Ga", "Ga"], "cell": [[12.086, 0.0, 0.0], [0.0, 2.991, 0.0], [-1.407807, 0.0, 5.5634]], "positions": [[1.835889, -0.0, 0.670861], [7.821627, 1.4955, 0.634397], [5.668664, 0.0, 1.426288], [11.758487, 1.4955, 1.457143], [9.334858, -0.0, 2.393443], [3.313077, 1.4955, 2.437972], [1.347938, 0.0, 3.127194], [7.315649, 1.4955, 3.090827], [4.972767, -0.0, 4.112704], [-0.989107, 1.4955, 4.137924], [8.827507, -0.0, 4.968665], [2.811166, 1.4955, 4.903993], [7.50264, 0.0, 1.741779], [1.508095, 1.4955, 1.780607], [3.153061, 0.0, 3.79119], [9.191885, 1.4955, 3.804368], [10.735992, 0.0, 1.164483], [4.650844, 1.4955, 1.124134], [0.026478, 0.0, 4.449962], [5.99441, 1.4955, 4.41607]]}}, {"material": "β-Al₁.₂₅In₀.₂₅Ga₀.₅O₃", "is_an_ordered_model_of_an_alloy": true, "strains_along_the_cell_vectors_in_the_plane_percent": [-0.58, -0.47], "principal_strains_in_the_plane_percent": [-0.58, -0.47], "strain_along_the_growth_percent": 0.56, "mean_bonds_A": {"In–O": 2.123, "Al–O": 1.946, "Al–O in tetrahedra": 1.78, "Ga–O in tetrahedra": 1.834}, "electronic_permittivity_r2scan": 3.31, "share_of_exact_exchange": 0.303, "orbitals_of_the_edges_r2scan": {"valence": {"O 2p": 0.977, "Al 3p": 0.013}, "conduction": {"O 2s": 0.278, "O 2p": 0.116, "In 5s": 0.181, "In 5p": 0.008, "Al 3s": 0.15, "Al 3p": 0.015, "Ga 4s": 0.249}}, "gap_eV": {"r²SCAN": 3.662, "HSE06": 4.759, "dielectric-dependent hybrid": 6.039, "that hybrid with spin–orbit coupling": 6.04}, "structure_before_relaxing_A": {"symbols": ["O", "O", "O", "O", "O", "O", "O", "O", "O", "O", "O", "O", "In", "Al", "Al", "Al", "Al", "Ga", "Al", "Ga"], "cell": [[12.086, 0.0, 0.0], [0.0, 2.991, 0.0], [-1.342277, 0.0, 5.602618]], "positions": [[1.846539, 0.0, 0.616288], [7.889539, 1.4955, 0.616288], [5.649691, 0.0, 1.439873], [11.692691, 1.4955, 1.439873], [9.408547, 0.0, 2.448344], [3.365547, 1.4955, 2.448344], [1.335176, 0.0, 3.154274], [7.378176, 1.4955, 3.154274], [5.094032, 0.0, 4.162745], [-0.948968, 1.4955, 4.162745], [8.897183, 0.0, 4.98633], [2.854183, 1.4955, 4.98633], [7.555285, 0.0, 1.759222], [1.512285, 1.4955, 1.759222], [3.188438, 0.0, 3.843396], [9.231438, 1.4955, 3.843396], [10.723093, 0.0, 1.148537], [4.680093, 1.4955, 1.148537], [0.020629, 0.0, 4.454081], [6.063629, 1.4955, 4.454081]]}, "structure_after_relaxing_A": {"symbols": ["O", "O", "O", "O", "O", "O", "O", "O", "O", "O", "O", "O", "In", "Al", "Al", "Al", "Al", "Ga", "Al", "Ga"], "cell": [[12.086, 0.0, 0.0], [0.0, 2.991, 0.0], [-1.334232, 0.0, 5.616496]], "positions": [[1.785885, -0.0, 0.63558], [7.993934, 1.4955, 0.449103], [5.49086, -0.0, 1.346737], [11.717367, 1.4955, 1.471201], [9.617662, 0.0, 2.566293], [3.237276, 1.4955, 2.428794], [1.284891, -0.0, 3.163929], [7.50134, 1.4955, 3.347318], [4.959772, -0.0, 4.06965], [-0.833169, 1.4955, 4.250623], [9.132419, 0.0, 5.08819], [2.785702, 1.4955, 4.872106], [7.564361, 0.0, 1.802858], [1.440083, 1.4955, 1.780539], [3.102613, -0.0, 3.75643], [9.403315, 1.4955, 3.968202], [10.814725, 0.0, 1.210953], [4.481242, 1.4955, 1.043054], [0.063885, 0.0, 4.51081], [5.973512, 1.4955, 4.402587]]}}], "superlattice": {"thicknesses_A": {"β-Al₀.₇₅Ga₁.₂₅O₃": 13.9, "β-Al₁.₂₅In₀.₂₅Ga₀.₅O₃": 14.0}, "atoms_held": [1, 4, 7, 10, 13, 16, 19, 21, 23, 25, 26, 28, 31, 34, 37, 39, 41, 44, 46, 48, 51, 53, 54, 56, 58, 60, 63, 66, 69, 72, 75, 78, 80, 82, 85, 88, 91, 93, 95, 98], "structure_before_relaxing_A": {"symbols": ["O", "O", "O", "O", "O", "O", "O", "O", "O", "O", "O", "O", "O", "O", "O", "O", "O", "O", "O", "O", "O", "O", "O", "O", "O", "O", "O", "O", "O", "O", "Al", "Al", "Al", "Al", "Al", "Al", "Al", "Al", "Ga", "Ga", "Ga", "Ga", "Ga", "Ga", "Ga", "Ga", "Ga", "Ga", "Ga", "Ga", "O", "O", "O", "O", "O", "O", "O", "O", "O", "O", "O", "O", "O", "O", "O", "O", "O", "O", "O", "O", "O", "O", "O", "O", "O", "O", "O", "O", "O", "O", "In", "In", "Al", "Al", "Al", "Al", "Al", "Al", "Al", "Al", "Al", "Al", "Ga", "Ga", "Al", "Al", "Al", "Ga", "Ga", "Ga"], "cell": [[12.086, 0.0, 0.0], [0.0, 2.991, 0.0], [5.230902, 0.0, 27.94974]], "positions": [[1.835889, 0.0, 0.670861], [12.514082, 0.0, 6.234261], [11.106275, 0.0, 11.797661], [7.821627, 1.4955, 0.634397], [6.41382, 1.4955, 6.197797], [5.006013, 1.4955, 11.761197], [5.668664, 0.0, 1.426288], [4.260857, 0.0, 6.989688], [2.85305, 0.0, 12.553088], [11.758487, 1.4955, 1.457143], [10.35068, 1.4955, 7.020543], [8.942873, 1.4955, 12.583943], [9.334858, 0.0, 2.393443], [7.927051, 0.0, 7.956843], [6.519244, 0.0, 13.520243], [3.313077, 1.4955, 2.437972], [1.90527, 1.4955, 8.001372], [12.583463, 1.4955, 13.564772], [1.347938, 0.0, 3.127194], [12.026131, 0.0, 8.690594], [7.315649, 1.4955, 3.090827], [5.907842, 1.4955, 8.654227], [4.972767, 0.0, 4.112704], [3.56496, 0.0, 9.676104], [11.096893, 1.4955, 4.137924], [9.689086, 1.4955, 9.701324], [8.827507, 0.0, 4.968665], [7.4197, 0.0, 10.532065], [2.811166, 1.4955, 4.903993], [13.489359, 1.4955, 10.467393], [7.50264, 0.0, 1.741779], [6.094833, 0.0, 7.305179], [4.687026, 0.0, 12.868579], [1.508095, 1.4955, 1.780607], [12.186288, 1.4955, 7.344007], [10.778481, 1.4955, 12.907407], [3.153061, 0.0, 3.79119], [13.831254, 0.0, 9.35459], [9.191885, 1.4955, 3.804368], [7.784078, 1.4955, 9.367768], [10.735992, 0.0, 1.164483], [9.328185, 0.0, 6.727883], [7.920378, 0.0, 12.291283], [4.650844, 1.4955, 1.124134], [3.243037, 1.4955, 6.687534], [13.92123, 1.4955, 12.250934], [12.112478, 0.0, 4.449962], [10.704671, 0.0, 10.013362], [5.99441, 1.4955, 4.41607], [4.586603, 1.4955, 9.97947], [9.685252, 0.0, 17.352328], [8.35102, 0.0, 22.968824], [3.807301, 1.4955, 17.165851], [14.559069, 1.4955, 22.782347], [13.390227, 0.0, 18.063485], [12.055995, 0.0, 23.679981], [7.530734, 1.4955, 18.187949], [6.196502, 1.4955, 23.804445], [5.431029, 0.0, 19.283041], [16.182797, 0.0, 24.899537], [11.136643, 1.4955, 19.145542], [9.802411, 1.4955, 24.762038], [10.51849, 0.0, 14.264181], [9.184258, 0.0, 19.880677], [7.850026, 0.0, 25.497173], [4.648939, 1.4955, 14.44757], [15.400707, 1.4955, 20.064066], [14.066475, 1.4955, 25.680562], [14.193371, 0.0, 15.169902], [12.859139, 0.0, 20.786398], [11.524907, 0.0, 26.402894], [8.40043, 1.4955, 15.350875], [7.066198, 1.4955, 20.967371], [5.731966, 1.4955, 26.583867], [6.280018, 0.0, 16.188442], [4.945786, 0.0, 21.804938], [15.697554, 0.0, 27.421434], [12.019301, 1.4955, 15.972358], [10.685069, 1.4955, 21.588854], [9.350837, 1.4955, 27.20535], [15.463728, 0.0, 18.519606], [14.129496, 0.0, 24.136102], [9.33945, 1.4955, 18.497287], [8.005218, 1.4955, 24.113783], [12.336212, 0.0, 14.856682], [11.00198, 0.0, 20.473178], [9.667748, 0.0, 26.089674], [6.550914, 1.4955, 15.068454], [5.216682, 1.4955, 20.68495], [15.96845, 1.4955, 26.301446], [6.628092, 0.0, 17.927701], [5.29386, 0.0, 23.544197], [12.380609, 1.4955, 17.759802], [11.046377, 1.4955, 23.376298], [9.297484, 0.0, 15.611062], [7.963252, 0.0, 21.227558], [6.62902, 0.0, 26.844054], [3.121111, 1.4955, 15.502839], [13.872879, 1.4955, 21.119335], [12.538647, 1.4955, 26.735831]]}, "structure_after_relaxing_A": {"symbols": ["O", "O", "O", "O", "O", "O", "O", "O", "O", "O", "O", "O", "O", "O", "O", "O", "O", "O", "O", "O", "O", "O", "O", "O", "O", "O", "O", "O", "O", "O", "Al", "Al", "Al", "Al", "Al", "Al", "Al", "Al", "Ga", "Ga", "Ga", "Ga", "Ga", "Ga", "Ga", "Ga", "Ga", "Ga", "Ga", "Ga", "O", "O", "O", "O", "O", "O", "O", "O", "O", "O", "O", "O", "O", "O", "O", "O", "O", "O", "O", "O", "O", "O", "O", "O", "O", "O", "O", "O", "O", "O", "In", "In", "Al", "Al", "Al", "Al", "Al", "Al", "Al", "Al", "Al", "Al", "Ga", "Ga", "Al", "Al", "Al", "Ga", "Ga", "Ga"], "cell": [[12.086, 0.0, 0.0], [0.0, 2.991, 0.0], [5.230902, 0.0, 27.94974]], "positions": [[1.800076, 0.0, 0.609688], [12.514082, 0.0, 6.234261], [11.081301, 0.0, 11.811118], [7.806791, 1.4955, 0.646761], [6.41382, 1.4955, 6.197797], [5.053418, 1.4955, 11.789243], [5.663198, 0.0, 1.397125], [4.260857, 0.0, 6.989688], [2.89768, 0.0, 12.594598], [11.753804, 1.4955, 1.500544], [10.35068, 1.4955, 7.020543], [8.922308, 1.4955, 12.573914], [9.330994, 0.0, 2.387003], [7.927051, 0.0, 7.956843], [6.576727, 0.0, 13.631794], [3.304367, 1.4955, 2.413769], [1.90527, 1.4955, 8.001372], [12.567695, 1.4955, 13.549053], [1.350019, 0.0, 3.120407], [12.026131, 0.0, 8.690594], [7.312267, 1.4955, 3.09274], [5.907842, 1.4955, 8.654227], [4.97146, 0.0, 4.098947], [3.56496, 0.0, 9.676104], [11.09262, 1.4955, 4.1538], [9.689086, 1.4955, 9.701324], [8.827507, 0.0, 4.968665], [7.412188, 0.0, 10.538849], [2.811166, 1.4955, 4.903993], [13.504986, 1.4955, 10.482281], [7.495013, 0.0, 1.758705], [6.094833, 0.0, 7.305179], [4.763563, 0.0, 12.923914], [1.50384, 1.4955, 1.745541], [12.186288, 1.4955, 7.344007], [10.741537, 1.4955, 12.919517], [3.142727, 0.0, 3.783478], [13.831254, 0.0, 9.35459], [9.198151, 1.4955, 3.804563], [7.784078, 1.4955, 9.367768], [10.74901, 0.0, 1.166465], [9.328185, 0.0, 6.727883], [7.899511, 0.0, 12.309045], [4.637892, 1.4955, 1.101872], [3.243037, 1.4955, 6.687534], [13.948847, 1.4955, 12.265051], [12.112478, 0.0, 4.449962], [10.700899, 0.0, 10.022515], [5.99441, 1.4955, 4.41607], [4.595854, 1.4955, 10.000712], [9.659401, 0.0, 17.332436], [8.35102, 0.0, 22.968824], [3.83386, 1.4955, 17.15338], [14.559069, 1.4955, 22.782347], [13.390227, 0.0, 18.063485], [12.048758, 0.0, 23.665691], [7.530734, 1.4955, 18.187949], [6.201599, 1.4955, 23.820368], [5.431029, 0.0, 19.283041], [16.168343, 0.0, 24.872519], [11.136643, 1.4955, 19.145542], [9.818624, 1.4955, 24.782374], [10.556992, 0.0, 14.287743], [9.184258, 0.0, 19.880677], [7.875398, 0.0, 25.524535], [4.615767, 1.4955, 14.276481], [15.400707, 1.4955, 20.064066], [14.050704, 1.4955, 25.695514], [14.221911, 0.0, 15.222772], [12.859139, 0.0, 20.786398], [11.580618, 0.0, 26.424369], [8.352062, 1.4955, 15.290316], [7.066198, 1.4955, 20.967371], [5.713457, 1.4955, 26.576677], [6.233223, 0.0, 16.167334], [4.945786, 0.0, 21.804938], [15.636681, 0.0, 27.327368], [12.033569, 1.4955, 15.983555], [10.685069, 1.4955, 21.588854], [9.438358, 1.4955, 27.262804], [15.463728, 0.0, 18.519606], [14.096242, 0.0, 24.140174], [9.33945, 1.4955, 18.497287], [8.022457, 1.4955, 24.127816], [12.385497, 0.0, 14.889776], [11.00198, 0.0, 20.473178], [9.713243, 0.0, 26.132317], [6.464898, 1.4955, 15.029041], [5.216682, 1.4955, 20.68495], [15.95817, 1.4955, 26.235767], [6.618622, 0.0, 17.91486], [5.29386, 0.0, 23.544197], [12.389125, 1.4955, 17.764832], [11.046377, 1.4955, 23.376298], [9.269835, 0.0, 15.587345], [7.963252, 0.0, 21.227558], [6.623594, 0.0, 26.833672], [3.178249, 1.4955, 15.463458], [13.872879, 1.4955, 21.119335], [12.571779, 1.4955, 26.839295]]}}, "run_times": ["r²SCAN relaxation of a strained layer in the DFT code, 2 runs (20 atoms): 29 to 31 s each on 16 vCPUs (AMD EPYC).", "r²SCAN bands and permittivity of a strained layer in the DFT code, 2 runs (20 atoms): 77 to 136 s each on 16 vCPUs (AMD EPYC, Intel Xeon).", "r²SCAN, HSE06, dielectric-dependent hybrid and spin–orbit levels of a strained layer in the DFT code, 2 runs (20 atoms): 73 to 105 s each on 16 vCPUs (AMD EPYC, Intel Xeon).", "r²SCAN relaxation of the superlattice (100 atoms): 61 s on 16 vCPUs (AMD EPYC)."]}